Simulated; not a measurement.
{"material": "AlN with Sc on 25% of the cation sites, with the dopants filling adjacent basal planes in turn, stress-free", "series": ["AlN with 12 Sc on cation sites, in a cell of 48 formula units, stress-free: the dopants' arrangement changes", "AlN with n Sc on cation sites, in a cell of 48 formula units, with the dopants filling adjacent basal planes in turn, stress-free: the number n changes", "AlN with 12 X on cation sites, in a cell of 48 formula units, with the dopants filling adjacent basal planes in turn, stress-free: the element X changes"], "method": "Plane-wave PAW DFT in our DFT code, with static nuclei, in a neutral periodic cell of 48 formula units, Al36Sc12N48. Structures were searched with the learned potential PET-MAD, which also proposed the steps, and relaxed on r²SCAN+rVV10's forces at the k-point (¼, ¼, ¼). Values in r²SCAN, PBEsol and LDA are each relaxed again in that functional, on its own lattice, and HSE06's are single points on the r²SCAN+rVV10 structures. Energies, gaps and charges are taken on four k-points that include Γ, after a search for lower electronic states, which also tries spin in the main method, and in the others if the gap is narrow. A gap is between the last filled and the first empty level there, a defect's included. The smooth cutoff is centred at 570 eV, or 510 eV in HSE06. The cell's size and c/a are free, and it keeps its hexagonal or cubic shape. Coordinations are Hoppe's effective ones, with their weighted bond lengths. The layered structure is the wurtzite's own cell, relaxed with each column's mean buckling held at zero, so it needn't be a minimum. Rock salt and zinc blende have a quasi-random arrangement of their own. Two cells' levels are lined up by the mean electrostatic potential at their N atoms. There is no vibrational, surface or interface energy.", "known_errors": ["The checks against measurements give mean differences, for r²SCAN+rVV10 unless another method is named. Our marks were set beforehand. A value's is in brackets, and changes between compositions or stresses have to be within 50% of their size, with 80% going the right way.", "The lattice constant a, against AlScN and GaScN films: 0.8% off on 13 values (mark 1%); the changes are 31% off; 9 of 9 go the right way. This met our marks.", "The ratio c/a, against AlScN, AlBN, GaScN and ZnMgO films: 0.9% off on 20 values (mark 1.5%); the changes are 33% off; 12 of 12 go the right way. This met our marks.", "The HSE06 gap, against AlScN, AlBN, AlYN and ZnMgO films: 12% off on 13 values (mark 10%); the changes are 39% off; 7 of 8 go the right way. This missed our marks.", "The dopant's share past which rock salt is lower than wurtzite, against where it first appears in films: 33% off on 4 values (mark 25%). This missed our marks. It's 49% against 35 to 40% in AlScN, 37% against 58% in ZnMgO, and 19% against 30% in AlCrN.", "Other dopants weren't checked, nor the effects of vacancies or strain.", "VASP's r²SCAN+rVV10 differs by 1% on 7 energies (of 339 meV per formula unit on average).", "In undoped crystals, on 33 energies (of 350 meV per formula unit on average), the differences from the RPA are 3% for r²SCAN+rVV10, 5% for r²SCAN, 9% for PBEsol, 6% for LDA and 4% for HSE06.", "A doped cell's stress-free phases are searched twice, the second time harder. So a lower form may remain.", "Another quasi-random arrangement of the dopants changed 36 energies between phases by 5% on average, and 27 meV per formula unit at most."], "energy_over_the_wurtzite_phase_meV_per_formula_unit": {"layered hexagonal (held flat)": {"r²SCAN+rVV10": 130.0, "r²SCAN": 141.2, "PBEsol": 92.8, "LDA": 84.8, "HSE06": 124.3, "methods_agree_on_the_sign": "yes"}, "rock salt": {"r²SCAN+rVV10": 90.4, "r²SCAN": 136.2, "PBEsol": 19.8, "LDA": -2.6, "HSE06": 92.2, "methods_agree_on_the_sign": "no"}, "zinc blende": {"r²SCAN+rVV10": 32.5, "r²SCAN": 32.7, "PBEsol": 38.7, "LDA": 40.6, "HSE06": 35.5, "methods_agree_on_the_sign": "yes"}}, "lowest_of_these": {"r²SCAN+rVV10": "wurtzite", "r²SCAN": "wurtzite", "PBEsol": "wurtzite", "LDA": "rock salt", "HSE06": "wurtzite"}, "changes": {"from": "AlN with Sc on 25% of the cation sites, stress-free", "the wurtzite phase's own energy, in meV per formula unit": {"r²SCAN+rVV10": 67.3, "r²SCAN": 66.2, "PBEsol": 54.7, "LDA": 55.9, "HSE06": 68.1, "methods_agree_on_the_sign": "yes"}, "the layered hexagonal (held flat) phase's energy over the wurtzite phase's, in meV per formula unit": {"r²SCAN+rVV10": 18.4, "r²SCAN": 18.9, "PBEsol": 18.0, "LDA": 18.4, "HSE06": 14.6, "methods_agree_on_the_sign": "yes"}, "the rock salt phase's energy over the wurtzite phase's, in meV per formula unit": {"r²SCAN+rVV10": -67.3, "r²SCAN": -66.2, "PBEsol": -54.7, "LDA": -56.0, "HSE06": -68.1, "methods_agree_on_the_sign": "yes"}, "the zinc blende phase's energy over the wurtzite phase's, in meV per formula unit": {"r²SCAN+rVV10": -67.3, "r²SCAN": -66.2, "PBEsol": -54.7, "LDA": -55.9, "HSE06": -68.2, "methods_agree_on_the_sign": "yes"}, "the wurtzite phase's gap, in eV": {"r²SCAN+rVV10": -0.52, "r²SCAN": -0.53, "PBEsol": -0.42, "LDA": -0.43, "HSE06": -0.5, "methods_agree_on_the_sign": "yes"}, "the wurtzite phase's last filled and first empty levels, in eV": {"HSE06": [0.04, -0.46]}}, "phases": {"wurtzite": {"search": "PET-MAD relaxed 51 starts, of which 51 kept this phase, and r²SCAN+rVV10 refined 2.", "r²SCAN+rVV10": {"a_A": 3.193, "c_A": 5.127, "c_over_a": 1.606, "mean_u": 0.3819, "least_and_most_buckling_of_a_column_A": [0.54, 0.67], "volume_per_cation_site_A3": 22.63, "by_element": {"Sc": {"coordination": 3.9, "bond_A": 2.024, "bader_charge_e": 1.83}, "Al": {"coordination": 4.0, "bond_A": 1.915, "bader_charge_e": 2.49}, "N": {"coordination": 3.9, "bond_A": 1.937, "bader_charge_e": -2.33}}}, "r²SCAN": {"a_A": 3.197, "c_A": 5.135}, "PBEsol": {"a_A": 3.199, "c_A": 5.119}, "LDA": {"a_A": 3.173, "c_A": 5.078}, "gap_eV": {"r²SCAN+rVV10": 3.41, "r²SCAN": 3.44, "PBEsol": 3.01, "LDA": 2.97, "HSE06": 4.31}}, "layered hexagonal (held flat)": {"r²SCAN+rVV10": {"a_A": 3.431, "c_A": 4.187, "c_over_a": 1.22, "mean_u": 0.5, "least_and_most_buckling_of_a_column_A": [0.0, 0.0], "volume_per_cation_site_A3": 21.34, "by_element": {"Sc": {"coordination": 4.5, "bond_A": 2.034, "bader_charge_e": 1.87}, "Al": {"coordination": 4.8, "bond_A": 1.999, "bader_charge_e": 2.51}, "N": {"coordination": 4.8, "bond_A": 2.007, "bader_charge_e": -2.35}}}, "r²SCAN": {"a_A": 3.436, "c_A": 4.192}, "PBEsol": {"a_A": 3.435, "c_A": 4.184}, "LDA": {"a_A": 3.409, "c_A": 4.144}, "gap_eV": {"r²SCAN+rVV10": 3.07, "r²SCAN": 3.09, "PBEsol": 2.62, "LDA": 2.58, "HSE06": 3.95}, "last_filled_and_first_empty_levels'_shifts_from_the_wurtzite_phase_eV": {"HSE06": [0.97, 0.61]}}, "rock salt": {"search": "PET-MAD relaxed 51 starts, of which 51 kept this phase, and r²SCAN+rVV10 refined 2.", "r²SCAN+rVV10": {"a_A": 4.17, "volume_per_cation_site_A3": 18.12, "by_element": {"Al": {"coordination": 5.9, "bond_A": 2.055, "bader_charge_e": 2.53}, "Sc": {"coordination": 5.9, "bond_A": 2.152, "bader_charge_e": 1.89}, "N": {"coordination": 5.8, "bond_A": 2.075, "bader_charge_e": -2.37}}}, "r²SCAN": {"a_A": 4.175}, "PBEsol": {"a_A": 4.171}, "LDA": {"a_A": 4.136}, "gap_eV": {"r²SCAN+rVV10": 2.16, "r²SCAN": 2.18, "PBEsol": 1.67, "LDA": 1.61, "HSE06": 2.98}, "last_filled_and_first_empty_levels'_shifts_from_the_wurtzite_phase_eV": {"HSE06": [1.05, -0.27]}}, "zinc blende": {"search": "PET-MAD relaxed 51 starts, of which 51 kept this phase, and r²SCAN+rVV10 refined 2.", "r²SCAN+rVV10": {"a_A": 4.49, "volume_per_cation_site_A3": 22.63, "by_element": {"Al": {"coordination": 4.0, "bond_A": 1.907, "bader_charge_e": 2.48}, "Sc": {"coordination": 4.0, "bond_A": 2.065, "bader_charge_e": 1.87}, "N": {"coordination": 3.9, "bond_A": 1.933, "bader_charge_e": -2.33}}}, "r²SCAN": {"a_A": 4.496}, "PBEsol": {"a_A": 4.494}, "LDA": {"a_A": 4.458}, "gap_eV": {"r²SCAN+rVV10": 3.41, "r²SCAN": 3.44, "PBEsol": 2.91, "LDA": 2.91, "HSE06": 4.19}, "last_filled_and_first_empty_levels'_shifts_from_the_wurtzite_phase_eV": {"HSE06": [-0.23, -0.36]}}}, "r²SCAN+rVV10_structure_of_the_wurtzite_phase": {"cell_A": [[9.578, 0.0, 0.0], [0.0, 11.059, 0.0], [0.0, 0.0, 10.253]], "fractional_positions": {"Sc": "0.0000 0.0000 0.9978; 0.1666 0.2500 0.9978; 0.0000 0.5000 0.9978; 0.1666 0.7500 0.9978; 0.3333 0.0000 0.9978; 0.5000 0.2500 0.9978; 0.3333 0.5000 0.9978; 0.5000 0.7500 0.9978; 0.6666 0.0000 0.9978; 0.8333 0.2500 0.9978; 0.6666 0.5000 0.9978; 0.8333 0.7500 0.9978", "Al": "0.0001 0.1667 0.2625; 0.1667 0.4167 0.2625; 0.0000 0.0000 0.5007; 0.1667 0.2500 0.5007; 0.9999 0.1667 0.7390; 0.1666 0.4167 0.7390; 0.0001 0.6667 0.2625; 0.1667 0.9167 0.2625; 0.0000 0.5000 0.5007; 0.1667 0.7500 0.5007; 0.9999 0.6667 0.7390; 0.1666 0.9166 0.7390; 0.3334 0.1667 0.2625; 0.5001 0.4167 0.2625; 0.3334 0.0000 0.5007; 0.5000 0.2500 0.5007; 0.3333 0.1666 0.7390; 0.4999 0.4167 0.7390; 0.3334 0.6667 0.2626; 0.5001 0.9167 0.2625; 0.3334 0.5000 0.5007; 0.5000 0.7500 0.5007; 0.3333 0.6667 0.7390; 0.4999 0.9167 0.7390; 0.6667 0.1667 0.2626; 0.8334 0.4167 0.2625; 0.6667 0.0000 0.5007; 0.8334 0.2500 0.5007; 0.6666 0.1667 0.7390; 0.8333 0.4167 0.7390; 0.6667 0.6667 0.2625; 0.8334 0.9167 0.2625; 0.6667 0.5000 0.5007; 0.8334 0.7500 0.5007; 0.6666 0.6667 0.7390; 0.8333 0.9167 0.7390", "N": "0.0001 0.0000 0.2076; 0.1668 0.2500 0.2076; 0.0000 0.1667 0.4477; 0.1667 0.4167 0.4477; 0.9999 0.0000 0.6860; 0.1666 0.2500 0.6860; 0.9999 0.1666 0.9224; 0.1666 0.4166 0.9224; 0.0001 0.5000 0.2076; 0.1668 0.7500 0.2076; 0.0000 0.6667 0.4477; 0.1667 0.9167 0.4477; 0.9999 0.5000 0.6860; 0.1666 0.7500 0.6860; 0.9999 0.6666 0.9224; 0.1666 0.9166 0.9224; 0.3334 0.0001 0.2076; 0.5001 0.2501 0.2076; 0.3334 0.1667 0.4477; 0.5000 0.4167 0.4477; 0.3333 0.0000 0.6860; 0.4999 0.2500 0.6860; 0.3333 0.1667 0.9224; 0.4999 0.4166 0.9224; 0.3334 0.5000 0.2076; 0.5001 0.7500 0.2076; 0.3334 0.6667 0.4477; 0.5000 0.9167 0.4477; 0.3333 0.5000 0.6860; 0.5000 0.7500 0.6860; 0.3333 0.6666 0.9224; 0.4999 0.9166 0.9224; 0.6668 0.0001 0.2076; 0.8334 0.2500 0.2076; 0.6667 0.1667 0.4477; 0.8334 0.4167 0.4477; 0.6666 0.0000 0.6860; 0.8333 0.2500 0.6860; 0.6666 0.1666 0.9224; 0.8333 0.4166 0.9224; 0.6668 0.5000 0.2076; 0.8334 0.7500 0.2076; 0.6667 0.6667 0.4477; 0.8334 0.9167 0.4477; 0.6666 0.5000 0.6860; 0.8333 0.7500 0.6860; 0.6666 0.6666 0.9224; 0.8333 0.9166 0.9224"}}, "run_times": ["one phase's search with PET-MAD, and its r²SCAN+rVV10 relaxations in our DFT code, 4 runs (96 atoms): 105 to 182 s each on 8 vCPUs (AMD EPYC).", "one phase's search with PET-MAD, and its r²SCAN+rVV10 relaxations in our DFT code, 2 runs (96 atoms): 119 to 142 s each on 4 vCPUs (AMD EPYC).", "one route's r²SCAN+rVV10 relaxations and elastic bands in our DFT code, with starts and steps from PET-MAD (96 atoms): 696 s on 8 vCPUs (AMD EPYC).", "r²SCAN+rVV10 single points in our DFT code, with a search for lower electronic states and Bader charges (96 atoms): 736 s on 8 vCPUs (Intel Xeon).", "the phases, bands and saddle relaxed again in r²SCAN, in our DFT code, with steps from PET-MAD (96 atoms): 512 s on 8 vCPUs (Intel Xeon).", "r²SCAN single points in our DFT code, with a search for lower electronic states (96 atoms): 306 s on 8 vCPUs (Intel Xeon).", "the phases, bands and saddle relaxed again in PBEsol, in our DFT code, with steps from PET-MAD (96 atoms): 467 s on 8 vCPUs (Intel Xeon).", "PBEsol single points in our DFT code, with a search for lower electronic states (96 atoms): 90 s on 8 vCPUs (Intel Xeon).", "the phases, bands and saddle relaxed again in LDA, in our DFT code, with steps from PET-MAD (96 atoms): 503 s on 8 vCPUs (AMD EPYC).", "LDA single points in our DFT code, with a search for lower electronic states (96 atoms): 91 s on 8 vCPUs (Intel Xeon).", "HSE06 single points in our DFT code, with a search for lower electronic states (96 atoms): 977 s on 16 vCPUs (Intel Xeon)."]}